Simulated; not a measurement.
{"formula": "C5H4N2O2", "space_group": "Pnma", "property": "effective masses", "method": {"name": "r²SCAN+rVV10 without spin–orbit coupling or phonons, as the bare bands' conductivity masses, averaged over each edge's carriers at 300 K", "program": "The DFT code and BoltzTraP2 26.3.1"}, "notes": ["A carrier's mass is the harmonic mean over directions.", "The distance to the next band is the least at one k-point, among the states within 0.1 eV of the edge.", "Coordinates of k are in the reciprocal axes of the conventional cell.", "The remaining notes are on the crystal's structure and ground state.", "In a crystal of molecules, the gap in r²SCAN+rVV10 was typically 35 to 45% narrower than by G₀W₀ in our tests."], "caution": "Some of these results are doubtful; see the notes after them.", "structure": {"cell": {"a": 11.278, "b": 6.087, "c": 7.264}, "sites": [["C", "4c", 0.0343, 0.25, 0.1467], ["C", "4c", 0.2304, 0.25, 0.6796], ["C", "4c", 0.3127, 0.25, 0.3921], ["C", "4c", 0.3439, 0.25, 0.756], ["C", "4c", 0.4251, 0.25, 0.4703], ["H", "4c", 0.091, 0.25, 0.3963], ["H", "4c", 0.1514, 0.25, 0.765], ["H", "4c", 0.2986, 0.25, 0.2447], ["H", "4c", 0.3558, 0.25, 0.9043], ["O", "4c", 0.0114, 0.25, 0.3243], ["O", "4c", 0.1335, 0.25, 0.0798], ["N", "4c", 0.2159, 0.25, 0.4974], ["N", "4c", 0.4409, 0.25, 0.6524]], "relaxed_in": "r²SCAN+rVV10", "starting_structure": "a measured one from the Crystallography Open Database"}, "values": {"electron_mass_mₑ": 2.1, "electron_masses_by_direction_mₑ": {"along b": 1.9, "along a": 2.1, "along c": 2.4}, "electron_density_of_states_mass_mₑ": 3.0, "effective_density_of_conduction_states_at_300_K_per_cm3": 1.3e+20, "conduction_bottom_at": "zone-boundary point k = (0, 0, 0.5)", "distance_to_the_next_conduction_band_eV": 0.0, "hole_mass_mₑ": 3.5, "hole_masses_by_direction_mₑ": {"along a": 1.3, "along c": 13, "along b": 34}, "hole_density_of_states_mass_mₑ": 7.1, "effective_density_of_valence_states_at_300_K_per_cm3": 4.7e+20, "valence_top_at": "Γ", "distance_to_the_next_valence_band_eV": 0.0}, "ground_state": {"method": "r²SCAN+rVV10", "program": "dft", "energy_above_hull_meV_per_atom": 244, "magnetic_order": "none"}, "notes_on_the_results": {"notes": ["Two bands meet at the conduction bottom, to within 5 meV.", "The remaining notes are on the crystal's structure and ground state.", "Its volume ends 5% smaller than in the measured structure from which it began. The calculation leaves out thermal and zero-point expansion.", "Another structure of this formula, a measured one (COD 2237770) in space group P2_1/m, made of separate C₅H₄O₂N₂ molecules whose atoms are bonded differently, lies 15 meV per atom below the crystal."], "on_the_method": {"known_error": "We have no test on crystals of molecules or on bands as narrow as its holes', whose masses depend strongly on the functional, and whose real carriers often hop as small polarons."}}, "run_times": {"this_property": ["r²SCAN+rVV10 single point with band energies, 7 runs (52 atoms, 16 k-points): from 13 s (bands at 2 k-points) to 75 s (bands at 320 k-points) on 16 vCPUs, summing to 4.1 min.", "BoltzTraP2, band interpolation and Boltzmann transport (52 atoms, 10 bands, 543 irreducible k-points): 11 s on 4 vCPUs (AMD EPYC).", "Together these used 67 vCPU-minutes."]}}